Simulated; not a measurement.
{"subject": "A step of wet etching: the Si–O bond of SiH(CH₃)₂–OSiH₃, attacked in water by HF, with 3 further water molecules", "context": "The cluster is a free molecule that stands for one site of a silylated oxide or low-k film, with no lattice to hold it. The etchant is met in dilute HF. Clusters and etchants are crossed systematically, so this needn't be a workable etch, and one step's rate isn't a film's etch rate.", "cluster_smiles": "C[SiH:1](C)[O:2][SiH3]", "etchant_smiles": "[FH:3]", "numbered_atoms": "1 is the centre, 2 leaves it, and 3 or an atom like it attacks. Protons on N, O, S and halogens are free to move, so the names are of the starting forms.", "total_charge": 0, "method": {"search": "A learned potential (OrbMol-v2), with a correction for the solvent that we fitted to DFT, searched at random for the complexes, intermediates and saddles, with protons passing directly or by way of the other molecules. It kept only paths on which the named etchant breaks the named bond, though a water may bind the centre too, and which leave the cluster's other bonds whole. So an attack by another of the molecules, on another bond or on a capping group may be faster. Most of that search ran on a quicker network that we taught to copy the potential, which then refined the lowest. All structures are closed shells, so no path by way of radicals, or of the solid's own electrons and holes, was searched.", "structures_and_vibrations": "B3LYP-D4 in PySCF, in a C-PCM continuum of water with SMD's radii (but at least 2 Å for metals), then converged the lowest candidates, followed each saddle downhill to both its ends by relaxations in short steps, and gave the vibrations, by differences of its forces. Its basis is def2-SVP on H to F, and def2-TZVP on heavier atoms without the main groups' f functions, with diffuse functions on N, chalcogens and halogens. Every structure, vibration and energy here is from DFT or beyond. ", "energies": "Final energies are single points by PySCF, in the def2-TZVPD basis with density fitting, in SMD's continuum of water at 25 °C, with SMD18's radii for Br and I and at least 2 Å for each metal. Elements past Kr have def2's scalar-relativistic core potentials, and there is no other relativity, no spin–orbit coupling and no counterpoise correction. The second continuum is C-PCM, with 1.2 times the van der Waals radii (1.32 Å for H, and at least 2.4 Å for metals) and no surface tensions. The values in a vacuum are on the same structures. There most ions with two or more negative charges don't bind their last electrons, which only the basis holds in. CCSD(T) is a composite estimate of its basis limit in a vacuum, with ωB97M-V's solvation energy added: Hartree–Fock in quadruple zeta, MP2's correlation extrapolated from triple and quadruple zeta (both by PySCF), and Psi4's DLPNO-CCSD(T) less its local MP2 in triple zeta, with its normal cut-offs, but for a tight one on pairs and looser ones on triples. The bases are jun-cc-pV(n+d)Z for H, B to F and Al to Cl, cc-pwCVnZ for the d block, and aug-cc-pwCVnZ less its highest diffuse shell for the heavier p block, with core potentials from Cu on. The d block's outer cores and the heavier p block's d shells are correlated, and other cores are frozen. On 14 small reactions of ours, the local approximation was 0.014 eV (0.6% of their mean size) from canonical CCSD(T) on average, and at most 0.04 eV (3%), and bound every complex a little too weakly.", "charges_and_bond_orders": "Charges, Wiberg's bond orders (both in intrinsic atomic orbitals) and frontier levels are ωB97M-V's in SMD. Atoms are numbered by their lines in that point's own structure, and angles are in degrees.", "free_energies": "A free energy adds to each method's energy the zero-point and thermal terms of a rigid rotor and harmonic oscillator, with Grimme's free-rotor entropy for soft modes, at 1 mol/L. Each state is the lowest arrangement that was found for it, with no symmetry number or entropy of conformers, so values are for one bond. Changes of conformer and of hydrogen bonds, the moves of protons away from an intermediate's centre or within the reactants' and products' complexes, and a metal's uptake of water are all taken to be fast.", "barriers_and_rates": "The barrier is the largest rise in free energy along the path, from the separate reactants, their complex, or any intermediate that is reached before that rise's top. B3LYP-D4, with estimated thermal terms, judges which minima off the path are so reached. But where such a minimum seemed deep enough to raise the barrier, and its way in lay within about 30 kJ/mol of that top, ωB97M-V at 25 °C settles it for all methods. Every method's barrier is along the path that is lowest by ωB97M-V, which needn't be its own lowest. Rates are Eyring's, with no tunnelling or recrossing. The continuum is that of pure water at 25 °C at every temperature, which is a rough stand-in for a hot or concentrated bath, and its own entropy is counted in the energy. Bringing molecules together costs a gas's entropy here, so a barrier from the separate reactants probably grows too fast with temperature, by roughly 15 kJ/mol in 100 K, and these rates give no reliable activation energy."}, "known_errors": "These calculations missed their check against measurements, in every method. On 31 measured rates of molecules in water, ωB97M-V's barriers are 13 kJ/mol (17%) off on average, which is over a hundredfold in rate. It orders 49 of 53 clearly different pairs of molecules' rates rightly, but its differences are about as far off as the measured ones are large. Against 19 etch rates of Si, Ge and their compounds, each taken as one site's barrier, it's 27 kJ/mol (30%) off, and orders only 16 of 21 clear pairs rightly, so it doesn't predict selectivities. Its 22 activation energies are 30 kJ/mol (51%) too low on average. No molecule tested an oxidation, fluoride's attack on Si, or any bond of Si or Ge but Si–O, and nothing tested HfO₂, ZrO₂, a low-k film or any III–V compound but AlN. For Si–O bonds, ωB97M-V's barriers are 13 kJ/mol (19%) too high on average for four methylsiloxanes with H₃O⁺ and OH⁻, but 30 (30%) too low against six etch rates of silica. In our own tests, three new searches in place of the one, with an earlier and less thorough way of following them up, moved 102 barriers by 4 kJ/mol (6%) on average, 13 of them by over 10, and by at most 26. Converging and vibrating the structures again in a triple-zeta basis on every atom moved 21 smaller cases' barriers by 1.2 kJ/mol (1.4%) on average, and by at most 4. The forces leave out the grid's response. Adding it, on a finer grid, moved 34 structures' free energies by 0.3 kJ/mol on average (0.4% of a typical barrier), and by at most 3.", "separate_reactants": {"about": "The zero of every level is the cluster alone at 1 mol/L, and the etchant together with its waters at 1 mol/L, each in the continuum.", "cluster": {"centre": "Si2", "centre's_charge": 1.42, "centre's_neighbours": [{"atoms": "Si2–O4", "group": "O(Si), which leaves", "length_ang": 1.663, "bond_order": 0.71, "charge": -1.01, "hydrogen_bonds_accepted": 0}, {"atoms": "Si2–C1", "group": "CH₃", "length_ang": 1.86, "bond_order": 0.84, "charge": -0.92, "angle_from_the_leaving_atom": 109}, {"atoms": "Si2–C3", "group": "CH₃", "length_ang": 1.86, "bond_order": 0.84, "charge": -0.92, "angle_from_the_leaving_atom": 110}, {"atoms": "Si2–H9", "group": "H", "length_ang": 1.488, "bond_order": 0.89, "charge": -0.2, "angle_from_the_leaving_atom": 105}], "highest_filled_eV": -10.394, "lowest_empty_eV": 1.067}, "etchant_with_its_waters": {"molecules": "HF + 3 H₂O", "highest_filled_eV": -11.694}}, "mechanism": "associative: the centre takes a new group, and the bond breaks afterwards", "lowest_path_found": [{"point": "the reactants' complex", "molecules": "Si₂C₂H₁₀O + HF + 3 H₂O", "free_energy_at_25_C_kJ_per_mol": {"ωB97M-V": 28.8, "PBE0-D3(BJ)": 26.1, "r²SCAN-D4": 25.9, "LC-ωPBE-D3(BJ)": 28.7, "CCSD(T)": 31.2, "ωB97M-V in C-PCM": 31.3}, "energy_without_thermal_terms_by_ωB97M-V_kJ_per_mol": -20.8, "centre": "Si2", "centre's_charge": 1.41, "centre's_neighbours": [{"atoms": "Si2–O4", "group": "O(Si), which leaves", "length_ang": 1.683, "bond_order": 0.68, "charge": -1.0, "hydrogen_bonds_accepted": 1}, {"atoms": "Si2–C1", "group": "CH₃", "length_ang": 1.857, "bond_order": 0.85, "charge": -0.91, "angle_from_the_leaving_atom": 108}, {"atoms": "Si2–C3", "group": "CH₃", "length_ang": 1.856, "bond_order": 0.86, "charge": -0.9, "angle_from_the_leaving_atom": 108}, {"atoms": "Si2–H13", "group": "H", "length_ang": 1.49, "bond_order": 0.89, "charge": -0.19, "angle_from_the_leaving_atom": 106}]}, {"point": "saddle 1", "what": "Between the two ends of its descents, Si2–F6 forms, H20 moves from F6 to O8 and H23 moves from O8 to O7.", "unstable_mode_per_cm": "495i", "that_mode_mostly_changes": ["O8–H23", "O7–H23"], "free_energy_at_25_C_kJ_per_mol": {"ωB97M-V": 80.3, "PBE0-D3(BJ)": 80.9, "r²SCAN-D4": 73.2, "LC-ωPBE-D3(BJ)": 81.0, "CCSD(T)": 94.7, "ωB97M-V in C-PCM": 89.5}, "energy_without_thermal_terms_by_ωB97M-V_kJ_per_mol": 26.2, "note": "By ωB97M-V, with the thermal terms, it lies under a neighbouring minimum, and so is no barrier from that side.", "centre": "Si2", "centre's_charge": 1.38, "centre's_neighbours": [{"atoms": "Si2–O4", "group": "O(Si), which leaves", "length_ang": 1.81, "bond_order": 0.5, "charge": -1.02, "hydrogen_bonds_accepted": 1}, {"atoms": "Si2–C1", "group": "CH₃", "length_ang": 1.876, "bond_order": 0.84, "charge": -0.89, "angle_from_the_leaving_atom": 98}, {"atoms": "Si2–C3", "group": "CH₃", "length_ang": 1.881, "bond_order": 0.83, "charge": -0.89, "angle_from_the_leaving_atom": 95}, {"atoms": "Si2–F6", "group": "F", "length_ang": 1.996, "bond_order": 0.29, "charge": -0.66, "hydrogen_bonds_accepted": 1, "angle_from_the_leaving_atom": 168}, {"atoms": "Si2–H13", "group": "H", "length_ang": 1.483, "bond_order": 0.88, "charge": -0.21, "angle_from_the_leaving_atom": 89}], "other_changing_bonds": [{"atoms": "F6–H20", "length_ang": 1.476, "bond_order": 0.18}, {"atoms": "O7–H23", "length_ang": 1.173, "bond_order": 0.46}, {"atoms": "O8–H20", "length_ang": 1.024, "bond_order": 0.66}, {"atoms": "O8–H23", "length_ang": 1.252, "bond_order": 0.38}]}, {"point": "intermediate 1", "what": "an adduct", "molecules": "Si₂C₂H₁₀OF⁻ + H₃O⁺ + 2 H₂O", "free_energy_at_25_C_kJ_per_mol": {"ωB97M-V": 81.9, "PBE0-D3(BJ)": 83.7, "r²SCAN-D4": 76.3, "LC-ωPBE-D3(BJ)": 83.6, "CCSD(T)": 95.4, "ωB97M-V in C-PCM": 91.7}, "energy_without_thermal_terms_by_ωB97M-V_kJ_per_mol": 22.3, "centre": "Si2", "centre's_charge": 1.38, "centre's_neighbours": [{"atoms": "Si2–O4", "group": "O(Si), which leaves", "length_ang": 1.847, "bond_order": 0.47, "charge": -1.01, "hydrogen_bonds_accepted": 1}, {"atoms": "Si2–C1", "group": "CH₃", "length_ang": 1.879, "bond_order": 0.84, "charge": -0.89, "angle_from_the_leaving_atom": 96}, {"atoms": "Si2–C3", "group": "CH₃", "length_ang": 1.884, "bond_order": 0.82, "charge": -0.89, "angle_from_the_leaving_atom": 93}, {"atoms": "Si2–F6", "group": "F", "length_ang": 1.906, "bond_order": 0.34, "charge": -0.67, "hydrogen_bonds_accepted": 1, "angle_from_the_leaving_atom": 169}, {"atoms": "Si2–H13", "group": "H", "length_ang": 1.486, "bond_order": 0.88, "charge": -0.22, "angle_from_the_leaving_atom": 87}]}, {"point": "saddle 2", "what": "Between the two ends of its descents, Si2–O4 breaks, H23 moves from O8 to O4 and H25 moves from O9 to O8.", "unstable_mode_per_cm": "282i", "that_mode_mostly_changes": ["O8–H25", "O9–H25"], "free_energy_at_25_C_kJ_per_mol": {"ωB97M-V": 85.9, "PBE0-D3(BJ)": 84.9, "r²SCAN-D4": 77.1, "LC-ωPBE-D3(BJ)": 87.0, "CCSD(T)": 98.8, "ωB97M-V in C-PCM": 97.1}, "energy_without_thermal_terms_by_ωB97M-V_kJ_per_mol": 29.0, "centre": "Si2", "centre's_charge": 1.41, "centre's_neighbours": [{"atoms": "Si2–O4", "group": "O(Si), which leaves", "length_ang": 2.087, "bond_order": 0.31, "charge": -0.99, "hydrogen_bonds_accepted": 2}, {"atoms": "Si2–C1", "group": "CH₃", "length_ang": 1.879, "bond_order": 0.83, "charge": -0.89, "angle_from_the_leaving_atom": 88}, {"atoms": "Si2–C3", "group": "CH₃", "length_ang": 1.881, "bond_order": 0.83, "charge": -0.89, "angle_from_the_leaving_atom": 88}, {"atoms": "Si2–F6", "group": "F", "length_ang": 1.747, "bond_order": 0.47, "charge": -0.68, "hydrogen_bonds_accepted": 0, "angle_from_the_leaving_atom": 172}, {"atoms": "Si2–H13", "group": "H", "length_ang": 1.484, "bond_order": 0.88, "charge": -0.22, "angle_from_the_leaving_atom": 81}], "other_changing_bonds": [{"atoms": "O4–H23", "length_ang": 1.562, "bond_order": 0.17}, {"atoms": "O8–H23", "length_ang": 1.024, "bond_order": 0.67}, {"atoms": "O8–H25", "length_ang": 1.297, "bond_order": 0.34}, {"atoms": "O9–H25", "length_ang": 1.136, "bond_order": 0.49}]}, {"point": "the products' complex", "molecules": "SiC₂H₇F + SiH₄O + 3 H₂O", "free_energy_at_25_C_kJ_per_mol": {"ωB97M-V": 20.6, "PBE0-D3(BJ)": 21.9, "r²SCAN-D4": 21.1, "LC-ωPBE-D3(BJ)": 25.2, "CCSD(T)": 21.9, "ωB97M-V in C-PCM": 25.4}, "energy_without_thermal_terms_by_ωB97M-V_kJ_per_mol": -31.7, "centre": "Si2", "centre's_charge": 1.48, "centre's_neighbours": [{"atoms": "Si2–O4", "group": "OH(Si), which leaves", "length_ang": 4.576, "bond_order": 0, "charge": -0.91, "hydrogen_bonds_accepted": 1}, {"atoms": "Si2–C1", "group": "CH₃", "length_ang": 1.851, "bond_order": 0.86, "charge": -0.92}, {"atoms": "Si2–C3", "group": "CH₃", "length_ang": 1.851, "bond_order": 0.86, "charge": -0.91}, {"atoms": "Si2–F6", "group": "F", "length_ang": 1.656, "bond_order": 0.59, "charge": -0.58, "hydrogen_bonds_accepted": 1}, {"atoms": "Si2–H13", "group": "H", "length_ang": 1.484, "bond_order": 0.89, "charge": -0.19}], "imaginary_modes_counted_as_real_per_cm": ["7i"]}], "barrier": {"at_25_C_kJ_per_mol": {"ωB97M-V": 85.9, "PBE0-D3(BJ)": 84.9, "r²SCAN-D4": 77.1, "LC-ωPBE-D3(BJ)": 87.0, "CCSD(T)": 98.8, "ωB97M-V in C-PCM": 97.1}, "range_over_the_methods_kJ_per_mol": 21.7, "that_range_as_percent_of_ωB97M-V's_barrier": 25, "by_ωB97M-V_it_runs": "from the separate reactants to saddle 2", "its_parts_by_ωB97M-V_kJ_per_mol": {"energy_in_a_vacuum": 75.7, "the_continuum": -46.6, "zero_point_energy": 4.1, "thermal_enthalpy": -2.4, "minus_T_times_entropy": 55.1}, "the_same_rise_by_the_structures'_B3LYP-D4_kJ_per_mol": 94.7}, "rates": [{"celsius": 25, "barrier_by_ωB97M-V_kJ_per_mol": 85.9, "log10_of_the_rate_per_second_with_1_mol_per_L_of_etchant": {"ωB97M-V": -2.3, "PBE0-D3(BJ)": -2.1, "r²SCAN-D4": -0.7, "LC-ωPBE-D3(BJ)": -2.4, "CCSD(T)": -4.5, "ωB97M-V in C-PCM": -4.2}, "log10_of_the_dilute_rate_constant_from_the_separate_reactants_by_ωB97M-V_L_per_mol_s": -2.3}, {"celsius": 80, "barrier_by_ωB97M-V_kJ_per_mol": 96.4, "log10_of_the_rate_per_second_with_1_mol_per_L_of_etchant": {"ωB97M-V": -1.4, "PBE0-D3(BJ)": -1.3, "r²SCAN-D4": -0.1, "LC-ωPBE-D3(BJ)": -1.6, "CCSD(T)": -3.3, "ωB97M-V in C-PCM": -3.1}}], "net_reaction": {"about": "That bond's reaction with the neutral reagent, between separate molecules in the continuum with no explicit water, each at 1 mol/L but for water, which is pure. Against eight measured equilibria, ωB97M-V's net reactions are 28 kJ/mol (109%) too favourable for the four in which HF replaces a borate's OH, and 6 (47%) off on average for the rest. Against the NBS tables (Wagman et al., J. Phys. Chem. Ref. Data 11, Suppl. 2, 1982), ωB97M-V in SMD hydrates a lone HF 14 kJ/mol (43%) too weakly, and a water 4 kJ/mol (16%) too strongly, which by itself makes the side with HF too high.", "smiles": "C[SiH](C)O[SiH3] + F >> C[SiH](C)F + O[SiH3]", "free_energy_at_25_C_kJ_per_mol": {"ωB97M-V": -33.8, "PBE0-D3(BJ)": -31.1, "r²SCAN-D4": -35.8, "LC-ωPBE-D3(BJ)": -30.5, "CCSD(T)": -30.9, "ωB97M-V in C-PCM": -30.4}, "energy_without_thermal_terms_by_ωB97M-V_kJ_per_mol": -29.7}, "other_saddles_or_held_points": {"about": "These are the structures' own B3LYP-D4 energies, with no thermal terms, above the reactants' complex. None is on the paths above.", "list": [{"between": ["intermediate 1", "an adduct"], "is_a_saddle": true, "energy_kJ_per_mol": 75.2, "changing_bonds_ang": ["O–H 1.18", "O–H 1.25"]}, {"between": ["the products' complex", "an adduct"], "is_a_saddle": true, "energy_kJ_per_mol": 79.7, "changing_bonds_ang": ["Si–O 1.96"]}, {"between": ["the reactants' complex", "the products' complex"], "is_a_saddle": true, "energy_kJ_per_mol": 87.4, "changing_bonds_ang": ["Si–F 2.31", "F–H 1.53", "O–H 1.02", "O–H 1.48", "O–H 1.06"]}]}, "starts_in_the_search": 11352, "series": ["Si(CH₃)₂R–OSiH₃, in which what changes is the group R on the centre", "SiH(CH₃)₂–OSiH₃ with each etchant"], "structures_ang": {"the separate cluster": ["C -0.724 -1.777 -0.343", "Si -0.643 -0.204 0.646", "C 0.834 -0.171 1.776", "O -0.582 1.098 -0.388", "Si 0.259 1.811 -1.601", "H -0.810 -2.647 0.330", "H 0.189 -1.904 -0.949", "H -1.593 -1.780 -1.022", "H -1.894 -0.024 1.430", "H 0.782 -1.007 2.495", "H 1.769 -0.274 1.200", "H 0.881 0.771 2.347", "H 1.596 2.244 -1.122", "H -0.504 2.995 -2.063", "H 0.440 0.869 -2.735"], "the reactants' complex": ["C 0.540 2.715 0.115", "Si 0.465 1.287 1.299", "C 1.642 -0.077 0.855", "O -1.095 0.656 1.275", "Si -2.445 0.785 2.228", "F -0.266 0.071 -2.820", "O 1.705 -1.872 -2.667", "O -1.448 -0.920 -0.986", "O 0.155 -3.072 -0.728", "H 0.326 2.376 -0.912", "H 1.545 3.169 0.124", "H -0.192 3.494 0.384", "H 0.699 1.754 2.694", "H 2.682 0.281 0.939", "H 1.519 -0.944 1.524", "H 1.478 -0.411 -0.181", "H -3.495 -0.060 1.618", "H -2.897 2.196 2.285", "H -2.141 0.313 3.600", "H -0.797 -0.326 -2.017", "H 1.074 -1.146 -2.858", "H 1.784 -2.364 -3.499", "H -0.919 -1.745 -0.801", "H -1.354 -0.363 -0.180", "H 0.641 -3.057 0.111", "H 0.796 -2.738 -1.403"], "saddle 1": ["C 0.643 2.589 0.757", "Si 0.388 0.848 0.107", "C 0.878 -0.568 1.244", "O -1.387 0.716 0.432", "Si -2.419 1.194 1.601", "F 2.255 0.809 -0.600", "O 0.295 -2.588 -1.826", "O 2.251 -1.185 -2.106", "O -1.916 -1.491 -1.031", "H 0.210 2.690 1.767", "H 1.706 2.866 0.813", "H 0.129 3.320 0.110", "H 0.111 0.642 -1.335", "H 1.933 -0.512 1.549", "H 0.727 -1.534 0.734", "H 0.247 -0.575 2.147", "H -2.772 2.634 1.469", "H -3.671 0.399 1.495", "H -1.855 0.994 2.965", "H 2.292 -0.371 -1.487", "H -0.553 -2.109 -1.513", "H 0.491 -3.268 -1.158", "H 1.231 -1.888 -1.926", "H 3.040 -1.720 -1.924", "H -2.461 -1.232 -1.790", "H -1.794 -0.659 -0.497"], "intermediate 1": ["C -0.376 -1.987 -1.922", "Si -0.287 -0.832 -0.442", "C -1.493 0.615 -0.392", "O 1.094 0.209 -1.091", "Si 1.568 0.747 -2.554", "F -1.533 -1.887 0.542", "O 1.707 1.576 1.090", "O -1.472 -0.756 2.871", "O 0.456 0.824 3.124", "H 0.538 -2.603 -1.984", "H -0.443 -1.414 -2.862", "H -1.242 -2.664 -1.876", "H 0.605 -1.162 0.700", "H -1.389 1.235 -1.297", "H -2.540 0.289 -0.304", "H -1.268 1.263 0.471", "H 2.278 -0.305 -3.333", "H 2.502 1.891 -2.371", "H 0.423 1.218 -3.384", "H -0.350 0.157 2.963", "H 1.503 2.508 0.913", "H 1.507 1.086 0.236", "H -1.539 -1.222 1.988", "H -2.307 -0.275 2.982", "H 1.105 0.378 3.697", "H 0.952 1.113 2.233"], "saddle 2": ["C 1.588 0.612 1.975", "Si 0.556 -0.806 1.301", "C -1.146 -1.136 2.030", "O -0.339 0.544 -0.014", "Si -1.356 1.789 0.276", "F 1.382 -2.062 2.191", "O -1.394 -1.117 -1.852", "O 1.512 0.897 -1.778", "O 0.613 -0.703 -3.367", "H 2.158 0.307 2.867", "H 2.307 0.952 1.212", "H 0.963 1.478 2.241", "H 0.937 -1.441 0.015", "H -1.099 -1.846 2.870", "H -1.820 -1.555 1.264", "H -1.611 -0.207 2.398", "H -2.778 1.384 0.096", "H -1.084 2.904 -0.676", "H -1.221 2.333 1.654", "H -0.220 -0.992 -2.830", "H -1.476 -2.010 -1.482", "H -1.049 -0.545 -1.107", "H 0.796 0.833 -1.048", "H 1.486 1.805 -2.119", "H 1.097 0.060 -2.677", "H 1.198 -1.476 -3.440"], "the products' complex": ["C -0.493 -2.817 1.280", "Si 0.854 -1.622 1.707", "C 0.301 0.140 1.829", "O -0.988 0.646 -1.814", "Si -2.371 -0.227 -1.575", "F 1.971 -1.699 0.486", "O 1.705 0.032 -1.777", "O 2.142 2.408 -0.462", "O -0.522 2.986 -0.652", "H -0.973 -2.544 0.327", "H -0.103 -3.844 1.195", "H -1.265 -2.805 2.068", "H 1.609 -2.048 2.912", "H 1.152 0.814 2.019", "H -0.198 0.460 0.901", "H -0.416 0.246 2.660", "H -2.725 -0.287 -0.134", "H -3.515 0.362 -2.318", "H -2.100 -1.592 -2.081", "H -0.893 1.554 -1.402", "H 0.727 0.134 -1.823", "H 2.069 1.533 -0.922", "H 0.459 2.882 -0.549", "H 2.359 2.189 0.457", "H -0.640 3.755 -1.230", "H 1.853 -0.653 -1.101"]}, "run_times": ["search by a learned potential (OrbMol-v2) plus a model of solvation (26 atoms): 818 s on 32 vCPUs (AMD EPYC).", "convergence of saddles, with the descents to their ends, by B3LYP-D4 in C-PCM water, in PySCF, 5 runs (26 atoms): 436 to 812 s each on 8 vCPUs (AMD EPYC, Intel Xeon).", "relaxation of the lowest candidates by B3LYP-D4 in C-PCM water, in PySCF, 3 runs (26 atoms): 289 to 401 s each on 8 vCPUs (AMD EPYC, Intel Xeon).", "vibrations by B3LYP-D4 in C-PCM water, in PySCF, 5 runs (26 atoms): 532 to 708 s each on 16 vCPUs (AMD EPYC, Intel Xeon).", "def2-TZVPD single points in PySCF, in four functionals in SMD water, and in ωB97M-V also in C-PCM and a vacuum, 13 runs (2 to 26 atoms): 11 to 828 s each on 4 vCPUs (AMD EPYC, Intel Xeon).", "search by a learned potential (OrbMol-v2) plus a model of solvation, 3 runs (11 to 15 atoms): 14 to 238 s each on 16 vCPUs (AMD EPYC).", "relaxation of the lowest candidates by B3LYP-D4 in C-PCM water, in PySCF, 5 runs (2 to 15 atoms): 12 to 148 s each on 4 vCPUs (AMD EPYC).", "vibrations by B3LYP-D4 in C-PCM water, in PySCF, 5 runs (2 to 15 atoms): 7 to 272 s each on 4 vCPUs (AMD EPYC).", "search by a learned potential (OrbMol-v2) plus a model of solvation, 2 runs (2 to 6 atoms): 11 to 18 s each on 4 vCPUs (AMD EPYC)."]}